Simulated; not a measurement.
{"formula": "MgCoGaO4", "space_group": "P4_122", "property": "refractive index and optical absorption", "method": {"name": "r²SCAN+U by independent particles, moved to HSE06's gap, without excitons, local fields, phonons or spin–orbit coupling", "program": "dft"}, "notes": ["The onsets share the error of HSE06's gap. In our tests on eight compounds of Cr, Fe, Co or Ni without moments, HSE06's gap was always wider than the measured one, by 0.5 to 2.3 eV, about as much as it lay above plain r²SCAN's.", "Coordinates of k are in the reciprocal axes of the conventional cell.", "The remaining notes are on the crystal's structure and ground state.", "In a compound of low-spin Fe, Co or Ni without moments, the gap in r²SCAN+U can be too wide as well as too narrow."], "caution": "Some of these results are doubtful; see the notes after them.", "structure": {"cell": {"a": 5.767, "c": 8.107}, "sites": [["Mg", "4a", 0, 0.2508, 0], ["Co", "4b", 0.5, 0.252, 0], ["Ga", "4c", 0.2534, 0.2534, 0.375], ["O", "8d", 0.017, 0.2628, 0.7485], ["O", "8d", 0.2628, 0.4863, 0.9863]], "relaxed_in": "r²SCAN+U (U = 2.3 eV on Co)", "starting_structure": "a calculated one from the Open Quantum Materials Database"}, "values": {"refractive_index_at_long_wavelengths": 2.02, "electronic_permittivity": 4.09, "refractive_index_at_589_nm": 2.08, "refractive_index_at_589_nm_by_polarisation": {"across c": 2.08, "along c": 2.07}, "birefringence_at_long_wavelengths": 0.007, "birefringence_at_589_nm": 0.008, "abbe_number": 25, "onset_of_direct_absorption_at_1_per_μm_eV": 4.32, "onset_above_band_gap_eV": 0.24, "onset_of_direct_absorption_at_10_per_μm_eV": 4.71, "direct_absorption_at_589_nm_per_μm": 0, "efficiency_of_an_ideal_solar_cell_0.5_μm_thick_by_direct_absorption_percent": 0.0}, "ground_state": {"method": "r²SCAN+U", "program": "dft", "energy_above_hull_meV_per_atom": 0, "magnetic_order": "none"}, "notes_on_the_results": {"notes": ["The shift to HSE06's gap, of 1.34 eV, is probably set by d or f levels. It would then be false for the other transitions, and this spectrum far from the real one.", "Every transition is moved up by 1.34 eV, which makes the least direct gap 4.13 eV, as in HSE06. The band gap in HSE06 is 4.09 eV, and without phonons nothing is absorbed between the two.", "The transition across r²SCAN+U's least direct gap, at a point near k = (0.5, 0.5, 0.37), is weak: its Kane energy 2|p|²/m is 0.02 eV, as a mean over polarisations (0.02 across c and 0.01 along c). Several states lie at each end, and the Kane energy is summed over those at one end. The first transition at that point whose mean Kane energy is 1 eV or more lies 1.73 eV higher.", "The polarisations' onsets lie close together: their spread, from where one reaches 1 per μm to where all do, is 0.06 eV.", "Up to 11 eV, the mean ε₂, smoothed by 0.1 eV, has peaks of 5.1 at 6.3 eV and 4.2 at 7.5 eV.", "If this gap lies between the filled and the empty d levels of Co, HSE06 may overstate it, since in pyrite it sets such levels over 1 eV farther apart than GW does (Zhang and Jiang, 2021, Front. Chem. 9, 747972). The onsets would then be too high, and the index too low."], "on_the_method": {"known_error": "In our test on pyrite, in which so large a shift was set by d levels, this method put the edge of absorption over 1 eV too high."}}, "run_times": {"this_property": ["HSE06 single point with band energies (28 atoms, 32 k-points, bands at 3 k-points): 35 s on 16 vCPUs (Intel Xeon).", "r²SCAN+U single point with independent-particle optics (28 atoms, 150 k-points, 75-point k-mesh for the optics, 215 bands, k·p interpolation between the k-points): 2.9 min on 4 vCPUs (Intel Xeon).", "r²SCAN+U single point with independent-particle optics (28 atoms, 150 k-points, 1 k-point for the optics, 60 empty bands): 2.2 min on 4 vCPUs (Intel Xeon).", "Together these used 30 vCPU-minutes."]}}